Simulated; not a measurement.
{"material": "amorphous SiO₂/largely crystalline HfO₂ with an oxide layer of Th, at 10.9×10¹⁴ cations/cm²", "family": "thinner and thicker dipole layers between amorphous silica and largely crystalline hafnia", "design": {"dopant": "Th", "codopant": null, "share": 50, "cations": 12}, "added_cations_1e14_per_cm2": {"Th": 10.88}, "method": "Learned potentials made this structure. NEP89 quenched the two films, and PET-MAD relaxed them, and then, with every mass set to 25 u, melted the middle of the stack at 5000 K, held it at 3200 K for 4.5 ps, cooled it to 1400 K in 9 ps and then to 100 K, and relaxed it. r²SCAN at 500 eV (PAW, Γ point, dipole correction) then relaxed it for up to 12 steps, towards 0.12 eV/Å. Atoms tagged 0 stayed where the potentials put them, and those tagged 2 moved as one body. The undoped stacks' and crystalline oxides' values were calculated beforehand in the DFT code, with the same PAW files. A threshold shift is the vacuum step of a blank, which is the same stack with a layer of HfO₂, less this stack's. The blank's layer has as many cations as this one. What HSE06 adds to the blank is taken from a blank with eight. No cell was tested for whether bonds still join the silica to the hafnia.", "check_against_measurements": "At this dose the method failed its check. With La, Al and Y, mean shifts from the blank were 0.37 V off, where predicting no shift gives 0.29, though the three came out in the measured order. From the stack with no layer, which wasn't the check's zero, they were 0.20 V off. The measured values were interpolated or scaled from other doses, and the other elements and quantities are unchecked at this one. No measured shift was compared for Th.", "limits": "There is no silicon channel, gate metal or fixed charge, and the layer was put at the interface by hand. The potentials have no explicit long-range electrostatics. PET-MAD's energies favour large dipoles more than r²SCAN's do, so it probably exaggerates differences between layers. The slab's free faces can set its gap. The melt's height is fixed by an assumed volume for each oxide, which the added thickness mostly repeats.", "note": "This is one small glass. Its step scatters from glass to glass by 0.6 to 1.2 V, depending on the layer, so only the mean of many is a prediction. A state's shares are as the DFT code divides it among the atoms, and another division would give other shares.", "zero_of_the_shifts": "The blank only adds HfO₂ to HfO₂, which should shift nothing, yet its vacuum step lies 0.41 ± 0.05 V from that of the stack with no layer, for an unknown cause. So the zero of these shifts is unsure by about that much, and those from the blank were mostly more negative than the measured ones.", "threshold_shift_of_all_cells_V": {"mean": -0.515, "standard_error": 0.069, "cells": 127, "mean_from_the_stack_with_no_layer": -0.105}, "r2SCAN": {"vacuum_step_hafnia_less_silica_eV": -2.123, "slab_gap_eV": 3.491, "highest_filled_state_shares": {"O": 0.89, "Si": 0.0, "Hf": 0.02, "Th": 0.09}, "lowest_empty_state_shares": {"O": 0.4, "Si": 0.0, "Hf": 0.6, "Th": 0.0}, "threshold_shift_V": 0.347, "largest_force_left_eV_per_angstrom": 0.206, "dopants": {"Th": {"effective_coordination_number": 6.16, "oxygen_bond_angstrom": 2.362, "share_of_its_oxygens_on_Si": 0.21, "share_of_its_oxygens_on_Hf": 0.49}}, "Si_O_Si_bridges": 44, "oxygens_on_one_Si": 8, "O_O_bonds": 0}, "structure_from_the_learned_potentials": {"cell_angstrom": [10.5, 10.5, 31.0], "elements": "O Si O Si O O O O O O Si O Si O O O O Si O Si O O O Si O O Si O O O O Si Si Si O O Si O Si O O O O O O O Si Si Si O Si O Si Si O Si O O O O Si O Si Si O O O O O O Si O O Hf O O O O O O O Hf O O Hf O O Hf Hf Hf Hf O O O O O Hf O O O O O Hf O Hf Hf Hf O Hf O Hf Hf O O O Hf O Hf Hf O O O O Hf O O O O O O Hf O O Hf O O Hf O O Hf Hf O O O O O O O O Th O O O Th Th O Th Th O O O O O O Th O Th O Th Th Th O O O O Th O O Th O", "tags": "100011000101101101011011100110011111000111001110001001111000010000000100112112122211122211122211212112212121122112112112212212222112221121122211111111111111111111111111111111111111", "positions_angstrom": [[1.045, 2.949, 10.288], [8.499, 0.38, 6.277], [6.005, 5.307, 7.87], [9.253, 5.872, 6.812], [6.667, 1.525, 12.183], [6.987, 3.823, 9.711], [2.183, 1.842, 8.058], [8.112, 10.235, 7.72], [0.698, 2.908, 6.138], [6.267, 9.04, 9.246], [9.8, 2.844, 6.985], [9.276, 5.117, 10.028], [0.962, 1.772, 9.17], [5.594, 0.103, 7.251], [4.91, 4.496, 12.526], [0.906, 3.848, 13.023], [1.512, 9.627, 7.727], [6.495, 8.08, 10.518], [10.091, 1.973, 8.321], [8.832, 6.609, 9.628], [4.464, 4.108, 9.762], [7.318, 10.379, 5.265], [6.845, 1.014, 9.596], [3.904, 4.438, 11.268], [9.622, 7.735, 10.47], [7.854, 5.862, 5.98], [1.434, 7.113, 5.963], [10.382, 9.338, 12.291], [2.818, 8.197, 9.718], [1.994, 0.681, 5.698], [9.397, 4.352, 7.351], [3.333, 9.154, 13.844], [0.013, 0.262, 11.444], [1.395, 2.842, 11.892], [0.669, 1.642, 15.914], [2.964, 8.279, 12.462], [5.011, 2.874, 6.062], [5.503, 6.865, 5.762], [4.252, 7.87, 5.77], [7.472, 8.717, 11.677], [9.09, 7.328, 13.11], [0.816, 0.374, 10.022], [9.069, 6.907, 8.076], [4.816, 9.271, 5.054], [7.256, 6.752, 9.998], [8.746, 2.62, 10.894], [8.202, 4.121, 10.736], [2.5, 8.381, 8.118], [2.096, 2.129, 6.454], [8.59, 2.023, 6.255], [3.448, 7.525, 11.087], [5.71, 4.23, 5.481], [5.738, 3.947, 8.746], [9.079, 8.348, 11.868], [0.792, 1.358, 12.362], [7.704, 1.359, 10.955], [3.045, 3.077, 11.765], [1.685, 7.072, 7.582], [0.053, 6.23, 5.844], [9.991, 10.393, 5.971], [1.025, 9.971, 6.196], [5.06, 7.694, 11.105], [6.66, 10.376, 8.433], [6.28, 5.552, 6.268], [3.852, 8.416, 7.237], [5.303, 1.534, 5.18], [3.381, 3.003, 6.028], [5.571, 2.79, 7.607], [1.128, 8.597, 5.368], [3.135, 5.908, 11.171], [5.718, 0.02, 5.628], [2.946, 6.941, 5.277], [9.498, 3.157, 20.746], [6.332, 1.432, 21.723], [6.47, 9.27, 24.126], [4.844, 5.216, 22.27], [8.22, 5.869, 22.148], [6.468, 4.023, 24.127], [3.451, 10.335, 17.179], [8.221, 3.697, 25.938], [8.22, 8.948, 25.939], [4.718, 5.137, 24.421], [4.418, 8.082, 18.987], [1.162, 0.085, 22.329], [8.286, 3.192, 19.059], [9.969, 9.271, 24.123], [1.227, 1.255, 25.886], [8.219, 10.386, 24.413], [1.071, 9.298, 20.617], [2.927, 1.305, 21.846], [4.952, 4.003, 20.117], [9.972, 1.296, 23.932], [4.721, 1.255, 25.885], [2.966, 4.024, 24.128], [10.338, 0.439, 20.102], [8.196, 0.637, 22.019], [4.721, 10.385, 24.414], [4.788, 0.083, 22.325], [1.217, 3.695, 25.946], [6.506, 6.727, 14.143], [5.148, 3.163, 18.393], [6.47, 6.547, 23.936], [2.969, 7.801, 25.518], [4.47, 7.709, 21.876], [2.969, 2.548, 25.513], [10.089, 6.598, 21.648], [9.97, 2.55, 25.514], [1.619, 7.639, 21.524], [9.652, 6.29, 17.705], [1.215, 8.948, 25.94], [1.219, 5.136, 24.42], [10.1, 1.561, 21.776], [6.275, 3.91, 14.814], [2.972, 1.301, 23.926], [6.036, 5.752, 19.933], [2.989, 6.22, 21.831], [4.715, 3.695, 25.942], [6.353, 6.611, 21.785], [4.745, 9.232, 20.618], [9.972, 4.02, 24.127], [8.212, 1.258, 25.883], [1.169, 5.294, 22.272], [1.226, 6.508, 25.89], [1.218, 10.387, 24.412], [9.706, 8.466, 20.967], [2.974, 6.551, 23.933], [2.968, 9.275, 24.131], [9.969, 6.547, 23.936], [8.221, 6.507, 25.891], [1.516, 9.011, 18.741], [6.268, 7.256, 18.493], [6.468, 1.298, 23.927], [4.721, 8.945, 25.939], [6.47, 7.799, 25.518], [6.223, 0.949, 15.585], [10.265, 5.933, 19.785], [9.97, 7.803, 25.515], [3.151, 5.052, 20.17], [4.462, 2.522, 21.448], [6.467, 2.55, 25.511], [8.221, 5.137, 24.418], [4.72, 6.504, 25.895], [0.578, 7.584, 16.886], [1.421, 2.544, 21.566], [8.912, 0.269, 11.118], [10.011, 2.513, 18.259], [6.551, 9.269, 17.656], [2.805, 6.034, 15.856], [8.309, 7.58, 18.661], [2.921, 7.998, 16.957], [3.873, 0.142, 13.558], [2.396, 2.336, 18.815], [0.646, 4.854, 17.487], [1.144, 3.976, 15.309], [10.367, 8.148, 14.852], [9.246, 3.355, 15.197], [5.294, 1.061, 17.604], [6.742, 8.576, 15.337], [4.407, 8.338, 14.805], [2.019, 9.005, 14.849], [6.648, 8.271, 20.605], [8.644, 9.772, 14.906], [7.846, 4.698, 12.171], [2.985, 10.329, 20.472], [4.683, 5.479, 14.736], [10.48, 5.822, 14.81], [8.264, 5.214, 14.231], [6.017, 0.307, 20.025], [1.07, 3.942, 19.557], [8.33, 9.767, 19.288], [8.835, 1.365, 16.017], [6.821, 3.054, 20.634], [7.564, 1.538, 18.102], [9.588, 10.259, 17.508], [5.495, 6.819, 16.75], [1.264, 0.726, 17.848], [3.506, 3.359, 14.841], [8.228, 4.826, 17.996], [5.058, 2.142, 13.67], [8.485, 7.097, 16.016]]}, "structure_after_r2SCAN": {"cell_angstrom": [10.5, 10.5, 31.0], "elements": "O Si O Si O O O O O O Si O Si O O O O Si O Si O O O Si O O Si O O O O Si Si Si O O Si O Si O O O O O O O Si Si Si O Si O Si Si O Si O O O O Si O Si Si O O O O O O Si O O Hf O O O O O O O Hf O O Hf O O Hf Hf Hf Hf O O O O O Hf O O O O O Hf O Hf Hf Hf O Hf O Hf Hf O O O Hf O Hf Hf O O O O Hf O O O O O O Hf O O Hf O O Hf O O Hf Hf O O O O O O O O Th O O O Th Th O Th Th O O O O O O Th O Th O Th Th Th O O O O Th O O Th O", "tags": "100011000101101101011011100110011111000111001110001001111000010000000100112112122211122211122211212112212121122112112112212212222112221121122211111111111111111111111111111111111111", "positions_angstrom": [[0.998, 3.062, 10.181], [8.499, 0.38, 6.277], [6.005, 5.307, 7.87], [9.253, 5.872, 6.812], [6.777, 1.458, 12.149], [6.93, 3.847, 9.775], [2.183, 1.842, 8.058], [8.112, 10.235, 7.72], [0.698, 2.908, 6.138], [6.309, 9.067, 9.307], [9.8, 2.844, 6.985], [9.277, 5.113, 9.994], [0.971, 1.815, 9.147], [5.594, 0.103, 7.251], [5.015, 4.369, 12.283], [0.873, 4.104, 12.815], [1.512, 9.627, 7.727], [6.552, 8.1, 10.572], [10.091, 1.973, 8.321], [8.852, 6.614, 9.627], [4.378, 4.109, 9.63], [7.318, 10.379, 5.265], [6.841, 1.056, 9.546], [3.886, 4.416, 11.145], [9.676, 7.748, 10.424], [7.854, 5.862, 5.98], [1.434, 7.113, 5.963], [10.48, 9.401, 12.216], [2.865, 8.194, 9.695], [1.994, 0.681, 5.698], [9.397, 4.352, 7.351], [3.341, 9.291, 13.678], [0.037, 0.327, 11.385], [1.32, 2.986, 11.777], [0.9, 1.723, 15.474], [2.921, 8.342, 12.373], [5.011, 2.874, 6.062], [5.503, 6.865, 5.762], [4.252, 7.87, 5.77], [7.567, 8.696, 11.744], [9.342, 7.295, 13.052], [0.914, 0.434, 10.018], [9.069, 6.907, 8.076], [4.816, 9.271, 5.054], [7.285, 6.773, 10.027], [8.772, 2.624, 10.814], [8.213, 4.127, 10.725], [2.5, 8.381, 8.118], [2.096, 2.129, 6.454], [8.59, 2.023, 6.255], [3.487, 7.556, 11.061], [5.71, 4.23, 5.481], [5.738, 3.947, 8.746], [9.212, 8.352, 11.846], [0.681, 1.526, 12.297], [7.752, 1.354, 10.874], [2.974, 3.126, 11.666], [1.685, 7.072, 7.582], [0.053, 6.23, 5.844], [9.991, 10.393, 5.971], [1.025, 9.971, 6.196], [5.101, 7.747, 11.165], [6.66, 10.376, 8.433], [6.28, 5.552, 6.268], [3.852, 8.416, 7.237], [5.303, 1.534, 5.18], [3.381, 3.003, 6.028], [5.571, 2.79, 7.607], [1.128, 8.597, 5.368], [3.203, 5.936, 11.191], [5.718, 0.02, 5.628], [2.946, 6.941, 5.277], [9.868, 3.128, 20.346], [6.752, 1.487, 21.281], [6.895, 9.351, 23.673], [5.284, 5.252, 21.821], [8.638, 5.897, 21.745], [6.893, 4.105, 23.675], [3.759, 10.417, 16.779], [8.646, 3.778, 25.486], [8.645, 9.03, 25.486], [5.143, 5.219, 23.968], [4.799, 8.129, 18.62], [1.589, 0.107, 21.889], [8.692, 3.188, 18.605], [10.394, 9.353, 23.67], [1.652, 1.336, 25.433], [8.644, 10.468, 23.96], [1.504, 9.355, 20.209], [3.339, 1.379, 21.349], [5.378, 4.066, 19.676], [10.397, 1.378, 23.479], [5.146, 1.336, 25.432], [3.391, 4.106, 23.675], [10.712, 0.446, 19.644], [8.595, 0.637, 21.639], [5.145, 10.466, 23.961], [5.209, 0.155, 21.898], [1.642, 3.776, 25.493], [6.546, 6.804, 13.808], [5.488, 3.2, 17.98], [6.894, 6.629, 23.483], [3.394, 7.882, 25.065], [4.916, 7.734, 21.491], [3.393, 2.63, 25.06], [10.497, 6.635, 21.213], [10.394, 2.632, 25.061], [2.066, 7.624, 20.934], [10.038, 6.204, 17.34], [1.64, 9.03, 25.487], [1.644, 5.217, 23.968], [10.476, 1.553, 21.336], [6.302, 4.018, 14.648], [3.396, 1.383, 23.473], [6.446, 5.816, 19.452], [3.43, 6.261, 21.383], [5.14, 3.776, 25.489], [6.793, 6.644, 21.303], [5.188, 9.241, 20.238], [10.397, 4.102, 23.674], [8.637, 1.34, 25.43], [1.601, 5.35, 21.835], [1.65, 6.589, 25.437], [1.643, 10.469, 23.96], [10.136, 8.488, 20.544], [3.399, 6.632, 23.481], [3.392, 9.357, 23.678], [10.394, 6.628, 23.483], [8.646, 6.588, 25.438], [1.905, 9.171, 18.331], [6.617, 7.293, 17.938], [6.892, 1.379, 23.474], [5.145, 9.026, 25.486], [6.895, 7.88, 25.065], [6.392, 0.955, 15.261], [10.544, 5.831, 19.432], [10.394, 7.885, 25.062], [3.564, 5.086, 19.742], [4.892, 2.576, 21.013], [6.892, 2.631, 25.058], [8.646, 5.218, 23.966], [5.144, 6.586, 25.442], [0.801, 7.684, 16.763], [1.778, 2.585, 21.29], [8.958, 0.257, 10.983], [10.456, 2.595, 17.875], [6.858, 9.292, 17.251], [2.805, 6.197, 15.362], [8.681, 7.546, 18.298], [3.196, 8.01, 16.698], [3.929, 0.235, 13.316], [2.775, 2.213, 18.667], [1.181, 4.895, 17.286], [1.294, 4.057, 15.079], [10.431, 8.325, 14.833], [9.399, 3.374, 14.806], [5.604, 1.034, 17.361], [6.81, 8.755, 14.804], [4.449, 8.442, 14.562], [2.076, 9.228, 14.737], [7.084, 8.324, 20.201], [8.757, 9.896, 14.404], [7.908, 4.693, 12.164], [3.434, 10.318, 20.086], [4.707, 5.601, 14.358], [10.331, 5.87, 15.225], [8.272, 5.274, 14.224], [6.46, 0.331, 19.625], [1.487, 3.937, 19.29], [8.754, 9.686, 18.829], [9.055, 1.388, 15.524], [7.236, 3.103, 20.185], [7.951, 1.549, 17.677], [9.958, 10.223, 16.93], [5.502, 6.796, 16.399], [1.605, 0.792, 17.362], [3.549, 3.503, 14.613], [8.542, 4.787, 17.487], [5.158, 2.213, 13.53], [8.374, 7.407, 15.757]]}, "run_times": ["melt and quench of 2 cells with the learned potential PET-MAD, 64 runs (180 atoms): 2,198 to 5,347 s each on 4 vCPUs (AMD EPYC, Intel Xeon).", "r²SCAN relaxation, 127 runs (180 atoms): 214 to 1,680 s each on 16 vCPUs (AMD EPYC, Intel Xeon).", "HSE06 single point, 4 runs (180 atoms): 546 to 1,137 s each on 16 vCPUs (AMD EPYC, Intel Xeon)."]}